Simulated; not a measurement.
{"subject": "2H-MoSe₂ with Hf on 4.17% of the Mo sites (6.7×10²⁰ cm⁻³)", "series": ["Dopants on 4.17% of the Mo sites of 2H-MoSe₂ (6.7×10²⁰ cm⁻³)", "Hf on Mo in 2H-MoSe₂"], "host": {"name": "2H-MoSe₂", "space_group": "P6_3/mmc", "conventional_vectors_ang": {"a": [3.305, 0.0, 0.0], "b": [-1.653, 2.863, 0.0], "c": [0.0, 0.0, 13.093]}, "about": "Its lattice was relaxed beforehand in our DFT code, with r²SCAN+rVV10. It's the bulk layered crystal, and not a monolayer. Where the cell has several layers, only one holds a dopant.", "conduction_edge_at": "0.54 of the way from Γ to K", "valence_edge_at": "Γ"}, "cell": {"about": "One neutral dopant in a periodic cell with the undoped lattice, so the dopants form an ordered array, all of them substitutional, with no pairs, clusters or compensating defects. It doesn't show whether so much can be dissolved, or how much of it would be active in a real sample. In particular, one neutral dopant can't form a negative DX centre by taking another's electron.", "formula": "Mo23Se48Hf", "nearest_dopants_apart_ang": 11.4, "vectors_ang": [[9.916, -5.725, 0.0], [0.0, -11.45, 0.0], [0.0, 0.0, -13.093]]}, "structure": {"method": "r²SCAN+rVV10 in VASP 6.6.1 (our patched build), on a k-mesh of 3×3×3, through Γ, with our own optimiser. PBEsol first relaxed 6 starts with no symmetry in a cell of 72 atoms: the dopant on its site, with its neighbours moved out or in, with a bond broken in either of two ways, and shaken. r²SCAN+rVV10 then relaxed the lowest few there, each with the symmetry that it nearly had, and the best once more with no symmetry and a bond stretched. A form with less symmetry is taken only if it's lower by about 0.03 eV. In r²SCAN+rVV10, a dopant whose valence differs from the replaced atom's began with a moment, and unless one is given lost it, or was lower without it. A hybrid's own relaxation, which wasn't run, might trap a carrier that this leaves free.", "site": "Mo site, beside 6 Se", "point_group": "-6m2", "keeps_the_site's_symmetry": true, "dopant's_move_ang": 0.0, "bonds_ang": ["Se 2.612", "Se 2.612", "Se 2.612", "Se 2.612", "Se 2.612", "Se 2.612"], "the_replaced_atom's_bonds_ang": ["Se 2.530", "Se 2.530", "Se 2.530", "Se 2.530", "Se 2.530", "Se 2.530"], "atoms_near_the_dopant_ang": ["Hf 0.000 0.000 0.000", "Se 1.734 -1.001 1.677", "Se 1.734 -1.001 -1.677", "Se -1.735 -1.001 1.677", "Se -1.735 -1.001 -1.677", "Se 0.000 2.003 1.677", "Se 0.000 2.003 -1.677", "Mo 1.702 -2.900 0.000", "Mo 1.660 2.924 0.000", "Mo 3.362 -0.024 0.000", "Mo -1.702 -2.900 0.000", "Mo -1.660 2.924 0.000", "Mo -3.362 -0.024 0.000", "Se 3.284 1.896 1.651", "Se 3.284 1.896 -1.652", "Se -3.284 1.896 1.651", "Se -3.284 1.896 -1.652", "Se 0.000 -3.792 1.651", "Se 0.000 -3.792 -1.652"]}, "lattice_strain": {"method": "r²SCAN+rVV10 in VASP 6.6.1 (our patched build): the doped cell's stress, less the undoped cell's and corrected for the plane waves' cutoff and the forces left on its atoms, over the host's stiffness. This is the strain that would free the cell, to first order, averaged over the dopant's orientations. It includes the free carriers' own effect. The bands below are at the undoped lattice, and the gap's further change is the undoped host's under this strain, in r²SCAN+rVV10.", "known_error": "Against measured lattices, for 17 dopants in Si, Ge, diamond, GaAs, GaSb and two oxides, the median error in the strain over the dopants' density was 0.25 Å³, or 9%, with every sign right, which passed our check. In those oxides, Nb's in SrTiO₃ was 1% too large, and Sn's in In₂O₃ 37% too small. It has no layered host. ", "mean_linear_strain_percent": 0.121, "by_axis_percent": {"across c": 0.598, "along c": -0.833}, "linear_strain_over_the_dopants'_density_ang3": 1.8, "gap's_further_change_eV": -0.052}, "bands": {"method": "Each method is a self-consistent run in VASP 6.6.1 (our patched build) on the structure above, with a Gaussian smearing of 0.08 eV and no spin–orbit coupling. Our own script unfolds its orbitals by projecting them on the host's Bloch states. A doped cell's band edge is where most of the weight of the host's edge state has gone, so the dopant's own states may lie in the gap beyond it. Where the dopant splits degenerate states, an edge or valley is the mean of those that fold onto one k-point of the cell. Changes are from the same cell with no dopant, and an edge's own shift is against the mean potential at the cores of the host's atoms beyond the dopant's neighbours. A share on an atom is that of the weight within all the atoms' spheres. Carriers count as free where over half of their orbital (or 35%, if that gives a whole number of them) lies on the host's few states nearest the edge, or nearly all on its nearest dozen, and the edge itself holds some. Two filled orbitals that share one such state evenly count as one. The plane waves reach 330 eV, with the PAW files Hf_pv, Mo_sv and Se_GW. The undoped host's Fermi surface for that many carriers comes from fine k-meshes of its primitive cell, in the same method, at 0 K, and gives the rigid bands' values. The unfolded band's shift and slope at 4 pairs of k-points then give the values with the dopant, and those with the same carriers in a uniform background in its place. Those points lie away from the array's Bragg planes, on HSE06's surface for the nearest of 0.5, 1, 2 or 3 carriers in the cell. An ordered array also slows an orbital just by mixing in the host's states that it folds nearby, as a random alloy wouldn't. So the slope is divided by that which the same mixture of up to 14 of the nearest would have in the rigid bands. The Fermi level and the edges keep the array's repulsion between those states, except among nearly level ones, whose mean is taken. The optical mass is ne²/ε₀ωp², with ωp unscreened, so a measured plasma edge lies lower by about √ε∞. It has no enhancement by phonons. None of these functionals has the carriers' dynamical screening, which narrows a real doped crystal's gap, and only the hybrid has part of their exchange. Levels are from the doped cell's valence edge, and their ranges are over the k-points that were run. The dopant's own are the states with over a quarter of their weight on it, within the energies that were looked at. For these levels, an edge that isn't well defined is taken as the undoped cell's, aligned by the potential at the cores, or, in a cell with no free carriers or partly filled band, as its lowest empty level, if that is higher.", "known_error": "The masses missed our check against measured plasma energies: for 10 pairs of host and dopant, HSE06's median error was 32%, and the meta-GGAs' 19 to 34%. In HSE06, Mo in In₂O₃ got no mass, and counts as a miss. P in Ge was within 1%, Sn in In₂O₃ about 10% too light, C in GaAs 45% too heavy, and Nb in SrTiO₃ 65% too light. Two labs' masses for Al in ZnO themselves differ by a factor of 1.8. The rise of the absorption edge, or of the Fermi level over the valence edge, missed our check: for 10 donors in oxides and GaN, HSE06's was always above the measured one, by a median of 0.24 eV, or 82%, and the meta-GGAs' by 0.23 to 0.29 eV. It had the right order in 39 of the 41 pairs of one lab's samples that differ by over 0.05 eV. The gap's narrowing by carriers missed our check: for Si in β-Ga₂O₃ and Zn in GaAs, HSE06 gave only about 12% of that inferred from measurements, and the meta-GGAs about 5%. Which of a dopant's carriers are bound, and its own levels, weren't checked against measurements, and one dopant in a cell can't be a mixture of charge states. Mo on 6.25% of In₂O₃'s In sites has no free electrons here in HSE06, though measured Mo-doped films have 2 to 5×10²⁰ cm⁻³. In our tests on F in ZnO and Al in Si, a cutoff of 620 eV with finer grids moved the meta-GGAs' change of gap, Fermi level and mass by at most 1%. For Al in 54 atoms of Si, a finer k-mesh moved HSE06's by 3%, 1% and under 1%. The array's shape matters. For 147 dopants in two shapes of cell, scaled to one concentration, r²SCAN's change of gap differed by a median of 0.012 eV (28% of it), and for one in ten by over 0.04 eV, or more than its own size. Between two shapes of cell, for 120 donors and acceptors in r²SCAN, the dopant's effect on the Fermi level differed by a median of 0.006 eV (2% of its depth), and for one in ten by over 0.04 eV (9%). Its effect on the mass differed by under 4% of the mass for nine in ten. ", "HSE06, a screened hybrid": {"k_mesh": "2×2×2, shifted off Γ", "spin": "It was run without spin.", "outcome": "The dopant mixes so strongly with the host's valence band that its holes are neither clearly free nor clearly bound, so they are given no number, Fermi level or mass.", "undoped_gap_eV": 1.388, "conduction_edge": {"shift_eV": 0.047, "weight_kept_percent": 96, "on_the_dopant_percent": 0.3, "split_between": [{"shift_eV": -0.016, "weight_percent": 40}, {"shift_eV": 0.058, "weight_percent": 32}, {"shift_eV": 0.106, "weight_percent": 17}]}, "valence_edge": {"note": "It isn't well defined, since the dopant spreads its weight over levels that lie well apart.", "split_between": [{"shift_eV": -0.513, "weight_percent": 17}, {"shift_eV": 0.213, "weight_percent": 80}]}, "gap_between_the_cell's_filled_and_empty_bands_at_the_k_points_run_eV": 0.121, "next_valleys": [{"band": "conduction", "at": "0.25 of the way from K to H", "from_the_edge_when_undoped_eV": 0.17, "change_eV": 0.012}, {"band": "valence", "at": "K", "from_the_edge_when_undoped_eV": 0.272, "change_eV": null}], "impurity_bands_in_the_gap": [{"mean_eV": 0.1, "range_eV": [0.05, 0.21], "filled_percent": 6, "on_the_dopant_percent": 9, "on_its_neighbours_percent": 10, "can_hold_electrons": 2}], "energies_looked_at_eV": [-1.2, 2.5]}, "r²SCAN, a meta-GGA": {"k_mesh": "5×5×5, through Γ", "spin": "It was run without spin.", "outcome": "Each dopant gives 2 free holes to the host's valence band, or 1.3×10²¹ cm⁻³.", "undoped_gap_eV": 0.998, "gap_change_eV": -0.06, "conduction_edge": {"shift_eV": 0.044, "weight_kept_percent": 95, "on_the_dopant_percent": 0.2, "split_between": [{"shift_eV": -0.011, "weight_percent": 40}, {"shift_eV": 0.053, "weight_percent": 30}, {"shift_eV": 0.114, "weight_percent": 25}]}, "valence_edge": {"shift_eV": 0.104, "weight_kept_percent": 87, "on_the_dopant_percent": 2.8, "split_between": [{"shift_eV": -0.546, "weight_percent": 11}, {"shift_eV": 0.104, "weight_percent": 87}]}, "next_valleys": [{"band": "conduction", "at": "0.25 of the way from K to H", "from_the_edge_when_undoped_eV": 0.179, "change_eV": 0.006}, {"band": "valence", "at": "K", "from_the_edge_when_undoped_eV": 0.323, "change_eV": -0.091}], "free_holes": {"undoped_in_a_uniform_background": {"gap_change_eV": 0.014, "fermi_level_below_the_valence_edge_eV": 0.399, "optical_mass_in_electron_masses": 1.0, "unscreened_plasma_energy_eV": 1.36}, "undoped_with_rigid_bands": {"fermi_level_below_the_valence_edge_eV": 0.402, "optical_mass_in_electron_masses": 0.999, "optical_mass_by_axis": {"across c": 0.891, "along c": 1.32}, "unscreened_plasma_energy_eV": 1.36, "states_at_the_fermi_level_per_eV_cm3": 8.7e+21}, "rigid_bands'_change_with_spin_orbit_coupling": {"fermi_level's_depth_eV": -0.019, "optical_mass_percent": 1}}, "notes": ["We couldn't follow the unfolded band at the sampled k-points, where the dopant mixes strongly with it or another band crosses it, so it's given no Fermi level or mass."]}, "TASK, a meta-GGA made for band gaps": {"k_mesh": "5×5×5, through Γ", "spin": "It was run without spin.", "outcome": "The dopant mixes so strongly with the host's valence band that its holes are neither clearly free nor clearly bound, so they are given no number, Fermi level or mass.", "undoped_gap_eV": 1.223, "conduction_edge": {"shift_eV": 0.038, "weight_kept_percent": 94, "on_the_dopant_percent": 0.2}, "valence_edge": {"note": "It isn't well defined, since the dopant spreads its weight over levels that lie well apart.", "split_between": [{"shift_eV": -0.526, "weight_percent": 13}, {"shift_eV": 0.123, "weight_percent": 85}]}, "gap_between_the_cell's_filled_and_empty_bands_at_the_k_points_run_eV": 0.04, "next_valleys": [{"band": "conduction", "at": "0.25 of the way from K to H", "from_the_edge_when_undoped_eV": 0.032, "change_eV": 0.018}, {"band": "valence", "at": "K", "from_the_edge_when_undoped_eV": 0.33, "change_eV": null}]}, "LAK, a meta-GGA made for gaps and bonding": {"k_mesh": "5×5×5, through Γ", "spin": "It was run without spin.", "outcome": "The dopant mixes so strongly with the host's valence band that its holes are neither clearly free nor clearly bound, so they are given no number, Fermi level or mass.", "undoped_gap_eV": 1.062, "gap_change_eV": -0.072, "conduction_edge": {"shift_eV": 0.044, "weight_kept_percent": 95, "on_the_dopant_percent": 0.2, "split_between": [{"shift_eV": -0.009, "weight_percent": 41}, {"shift_eV": 0.082, "weight_percent": 54}]}, "valence_edge": {"shift_eV": 0.116, "weight_kept_percent": 86, "on_the_dopant_percent": 2.9, "split_between": [{"shift_eV": -0.53, "weight_percent": 11}, {"shift_eV": 0.116, "weight_percent": 86}]}, "next_valleys": [{"band": "conduction", "at": "0.25 of the way from K to H", "from_the_edge_when_undoped_eV": 0.172, "change_eV": 0.01}, {"band": "valence", "at": "K", "from_the_edge_when_undoped_eV": 0.315, "change_eV": -0.082}]}, "agreement": "At the undoped lattice the gap narrows in r²SCAN and LAK."}, "run_times": ["PBEsol relaxation of a doped cell in VASP, 6 runs (72 atoms): 470 to 1,670 s each on 16 vCPUs (AMD EPYC, Intel Xeon).", "r²SCAN+rVV10 relaxation of a doped cell in VASP, 2 runs (72 atoms): 1,074 to 2,073 s each on 32 vCPUs (AMD EPYC, Intel Xeon).", "r²SCAN bands of the doped cell in VASP (72 atoms): 1,213 s on 32 vCPUs (AMD EPYC).", "r²SCAN+rVV10 stress of the doped cell in VASP (72 atoms): 1,669 s on 32 vCPUs (AMD EPYC).", "r²SCAN+rVV10 stress of the undoped cell in VASP (72 atoms): 1,333 s on 32 vCPUs (AMD EPYC).", "r²SCAN bands of the undoped cell in VASP (72 atoms): 1,508 s on 32 vCPUs (Intel Xeon).", "r²SCAN bands of the undoped cell with carriers in a uniform background in VASP (72 atoms): 1,020 s on 32 vCPUs (Intel Xeon).", "TASK bands of the doped cell in VASP (72 atoms): 1,172 s on 32 vCPUs (AMD EPYC).", "TASK bands of the undoped cell in VASP (72 atoms): 1,127 s on 32 vCPUs (Intel Xeon).", "TASK bands of the undoped cell with carriers in a uniform background in VASP (72 atoms): 1,348 s on 32 vCPUs (AMD EPYC).", "LAK bands of the doped cell in VASP (72 atoms): 1,494 s on 32 vCPUs (AMD EPYC).", "LAK bands of the undoped cell in VASP (72 atoms): 1,465 s on 32 vCPUs (AMD EPYC).", "LAK bands of the undoped cell with carriers in a uniform background in VASP (72 atoms): 961 s on 32 vCPUs (AMD EPYC).", "HSE06 bands of the doped cell in VASP (72 atoms): 7,585 s on 32 vCPUs (Intel Xeon).", "HSE06 bands of the undoped cell in VASP (72 atoms): 8,403 s on 32 vCPUs (AMD EPYC).", "HSE06 bands of the undoped cell with carriers in a uniform background in VASP (72 atoms): 7,305 s on 32 vCPUs (AMD EPYC)."]}